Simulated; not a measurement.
{"formula": "Ag3(AsF6)Cl2", "space_group": "C2/m", "property": "orbital make-up of the electronic states", "method": {"name": "r²SCAN, with Löwdin's projections of the states", "program": "our DFT code", "known_error": "In our tests on 61 crystals, our DFT code and VASP agreed within 0.05 eV on a centre and 1 point on a share nine times in ten, but another choice of orbitals often changes a share by 10 to 60% of itself, and typically moves a centre by 0.1 eV, or by 0.3 for an early metal's d and 0.7 for a metal's p."}, "notes": ["Our DFT code projects the states on free atoms' orbitals, made orthogonal by Löwdin's method, and our own script averages over energy, so counts and shares are approximate.", "A shell's centre is the mean energy of the middle 80% of its filled states, over all its element's atoms, and its marks are the means around their 10% and 90% points. Its count includes its share of the bonds, so a formally empty shell has one too.", "What a shell has below the lowest energy that is counted, as in the 2s bands of N, O and F, is left out, so its count can be short.", "Energies are from the valence-band top, and states are counted down to −12 eV, or −17 for As 4s. A shell may have gaps between its marks, so its centre is a mean and needn't be a level. Weight in a distant band can pull a mark far out, and the centre too.", "The shares of the highest filled and the lowest empty state are means over any states that are degenerate with them. Those within 0.3 eV can differ, since a flatter band nearby can outweigh that state.", "The remaining notes are on the crystal's structure and ground state.", "r²SCAN puts Cu's and Ag's filled d levels too high, so such a compound's gap is typically 1 to 2 eV too narrow, and can close."], "caution": "Some of these results are doubtful; see the notes after them.", "values": {"filled_shells": {"Ag 4d": {"electrons_per_atom": 9.9, "centre_eV": -1.81, "lower_mark_eV": -3.5, "upper_mark_eV": -0.8}, "As 4s": {"electrons_per_atom": 0.6, "centre_eV": -11.7, "lower_mark_eV": -11.8, "upper_mark_eV": -11.6}, "As 4p": {"electrons_per_atom": 0.9, "centre_eV": -7.94, "lower_mark_eV": -8.0, "upper_mark_eV": -7.1}, "Cl 3p": {"electrons_per_atom": 5.5, "centre_eV": -2.97, "lower_mark_eV": -4.6, "upper_mark_eV": -0.6}, "F 2p": {"electrons_per_atom": 5.6, "centre_eV": -5.16, "lower_mark_eV": -8.0, "upper_mark_eV": -3.7}}, "shares_within_0.3_eV_of_the_valence_band_top_percent": {"Ag 4d": 57, "Cl 3p": 30, "F 2p": 3, "the rest": 10}, "shares_within_0.3_eV_of_the_conduction_band_bottom_percent": {"As 4s": 12, "F 2p": 9, "Ag 4d": 5, "Cl 3p": 5, "the rest": 68}, "shares_of_the_highest_filled_state_percent": {"Ag 4d": 55, "Cl 3p": 38, "F 2p": 1, "the rest": 5}, "shares_of_the_lowest_empty_state_percent": {"As 4s": 11, "F 2p": 8, "Ag 4d": 6, "Cl 3p": 4, "the rest": 71}}, "structure": {"cell": {"a": 13.465, "b": 6.637, "c": 4.651, "beta": 94.53}, "sites": [["Ag", "2a", 0, 0, 0], ["Ag", "4f", 0.25, 0.25, 0.5], ["As", "2d", 0, 0.5, 0.5], ["Cl", "4i", 0.1842, 0, 0.1413], ["F", "4i", 0.4058, 0, 0.7345], ["F", "8j", 0.0636, 0.3129, 0.7041]], "relaxed_in": "r²SCAN", "starting_structure": "a calculated one from the Alexandria database"}, "ground_state": {"method": "r²SCAN", "program": "our DFT code", "energy_above_hull_meV_per_atom": 1, "magnetic_order": "none"}, "notes_on_the_results": {"notes": ["The rest of the states lies in shells that aren't named, such as most elements' outer s, or in no orbital, as between the atoms. At the conduction-band bottom it is so large that the named shells are a poor description. Most metals' empty p shells aren't projected on, so their neighbours' counts and shares take in part of that weight."]}, "run_times": {"this_property": ["Our DFT code, r²SCAN single point with density of states (12 atoms, 150 k-points, 1,200-point k-mesh for the density of states): 46 s on 16 vCPUs (Intel Xeon)."]}}